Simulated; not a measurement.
{"formula": "Tl8PaSe6", "space_group": "R-3", "property": "relaxed structure and formation energy", "method": {"name": "r²SCAN+rVV10", "program": "dft", "known_error": "On compounds of Pa to Cm in our tests, with or without rVV10, it missed over 50 measured formation enthalpies by 0.07 to 0.08 eV per atom and 147 volumes by 2.2% on average. Its competing phases and elements may have used any of our builds. Put on one zero, their energies agreed within 0.13 meV per atom in nine of ten, but about one magnetic run in fifty ended in another state."}, "notes": ["A learned potential took the relaxation's first steps, and DFT finished it. No distortion of lower symmetry was looked for, except any that an order of spins or orbitals brings, so the crystal may be unstable against one.", "The values with spin–orbit coupling rest on a further run, with no atom moved and the spins started along c. All the others leave it out. With Pa to Cm we haven't tested the coupling's effect on the formation energy against measurement, and it can differ much between functionals and between programs.", "The hull is built from a list of measured and predicted phases of these elements, in the same method. Most of those were relaxed by a learned potential and then loosely by DFT, which in a few left the potential's cell as it was.", "In our tests the cohesive energies of Th to Cm missed by up to 1 eV per atom.", "Without spin–orbit coupling, which lowers free atoms of Tl, Pb, Bi and Po, the cohesive energy is too high.", "A label such as Tl1 counts that element's sites, in the structure's order.", "Our list of phases has no other structure of this formula, so none was compared.", "Few compounds of Pa have been made, so a missing competing phase is likelier than usual.", "A partly filled 5f shell has several states in r²SCAN, and a calculation can end in one that is up to 0.1 eV per atom above the lowest, with another gap and another ranking of the magnetic orders.", "The moments on protactinium are the spins alone, without the orbital moment, which opposes the spin and is usually as large or larger. The real moments on protactinium, and their order, may be quite different, or they may vanish.", "Protactinium has no stable isotope, so this crystal is radioactive.", "Its two gaps alone don't show whether spin–orbit coupling has inverted the bands.", "With spin–orbit coupling a gap in r²SCAN+rVV10 is usually too narrow, unless the bands are inverted, so it needn't be nearer the real one than the gap without.", "r²SCAN+rVV10 can choose the wrong magnetic order, or give one to a crystal that really has none."], "caution": "Some of these results are doubtful; see the notes after them.", "structure": {"cell": {"a": 7.678, "c": 28.05}, "sites": [["Tl", "6c", 0, 0, 0.3312], ["Tl", "18f", 0.0096, 0.3481, 0.8799], ["Pa", "3a", 0, 0, 0], ["Se", "18f", 0.0121, 0.3052, 0.0618]], "relaxed_in": "r²SCAN+rVV10", "before_relaxation": {"source": "a calculated one from the Alexandria database", "space_group": "R-3", "cell": {"a": 7.896, "c": 28.281}, "sites": [["Tl", "6c", 0, 0, 0.3331], ["Tl", "18f", 0.0024, 0.342, 0.8826], ["Pa", "3a", 0, 0, 0], ["Se", "18f", 0.0026, 0.2942, 0.0594]]}}, "values": {"formation_energy_eV_per_atom": -0.678, "energy_above_hull_meV_per_atom": 22, "cohesive_energy_eV_per_atom": 3.47, "band_gap_eV": 0.25, "gap_is_direct": false, "least_direct_gap_eV": 0.34, "density_g_per_cm3": 8.14, "volume_Å3_per_atom": 31.82, "magnetic_order": "ferromagnetic", "kind_of_order_is_decided_in_this_method": false, "net_moment_μB_per_formula_unit": 1.0, "formation_energy_with_spin_orbit_eV_per_atom": -0.619, "band_gap_with_spin_orbit_eV": 0.07, "dimensions_of_bonding": 2, "is_polar": false, "nearest_neighbours_Å": {"Pa–Se": 2.88, "Tl–Se": 2.96}, "neighbours": {"Tl1": "6 Se (3 at 3.19 and 3 at 3.23 Å) [TlSe₆ octahedron, angles 81 to 96°]", "Tl2": "3 Se (1 at 2.96, 1 at 2.99 and 1 at 3.20 Å) and 3 Tl (1 at 3.64 and 2 at 3.67 Å)", "Pa": "6 Se at 2.88 Å [PaSe₆ octahedron]", "Se": "1 Pa at 2.88 Å and 5 Tl at 2.96 to 3.23 Å"}, "lowest_mixture_of_other_formulas": [{"formula": "Tl4PaSe4", "space_group": "C2/m", "share_of_atoms": 0.6, "formation_energy_eV_per_atom": -0.884, "structure_is_from": "Alexandria"}, {"formula": "Tl2Se", "space_group": "P3", "share_of_atoms": 0.4, "formation_energy_eV_per_atom": -0.424, "structure_is_by_analogy": true}], "energy_above_that_mixture_meV_per_atom": 22}, "notes_on_the_results": {"notes": ["Another state ties with parallel spins, which are shown by convention.", "Through its 6 Se, Tl1 shares edges with 9 Tl and 3 Pa, and corners with 6 Tl (Tl–Se–Tl 168 to 172°). Through its 3 Se, Tl2 shares edges with 2 Tl and 1 Pa, and corners with 8 Tl (Tl–Se–Tl 87 to 172°) and 1 Pa. Through its 6 Se, Pa shares edges with 12 Tl, and corners with 6 Tl.", "The strongest bonds, judged by their lengths, form layers, and the shortest contact between those is Tl–Tl at 3.64 Å.", "The formation energy is relative to hcp Tl, tetragonal Pa and trigonal Se.", "The magnetic order is undecided, since the lowest states are too close to rank with confidence. The spins lie 7.7 Å or more apart and hardly couple, so they would be paramagnetic at all but the lowest temperatures.", "The band gap runs from the top of the valence bands at Γ in the majority spin to the bottom of the conduction bands at the zone-boundary point k = (0.5, 0, 0.5) in the other. The least direct gap within one spin lies at the zone-boundary point k = (0.5, 0, 0.5). r²SCAN puts the filled 5f levels of protactinium too high and the empty ones too low, so the real gap may be much wider than r²SCAN's. Here k is in the reciprocal axes of the conventional cell."]}, "run_times": {"relaxation_and_ground_state": ["The learned potential PET-MAD, first guess at the structure, which DFT may not use (15 atoms): 11 s on 4 vCPUs (AMD EPYC).", "r²SCAN+rVV10 single point, 2 runs (15 atoms): 9 s (49 k-points, light settings) and 14 s (25 k-points, spin-polarised) on 4 vCPUs (Intel Xeon).", "r²SCAN+rVV10 single point, 8 runs (spin-polarised): from 8 s (15 atoms, 49 k-points, light settings) to 38 s (30 atoms, 32 k-points, light settings) on 16 vCPUs (Intel Xeon), summing to 2.5 min.", "r²SCAN+rVV10 relaxation, 4 runs (spin-polarised): from 19 s (15 atoms, 81 k-points, 2 steps) to 51 s (15 atoms, 49 k-points, 8 steps) on 16 vCPUs (Intel Xeon), summing to 2.1 min.", "r²SCAN+rVV10 single point with band energies, 3 runs (15 atoms, spin-polarised): from 13 s (25 k-points, bands at 12 k-points) to 47 s (98 k-points, bands at 65 k-points) on 16 vCPUs (Intel Xeon), summing to 92 s.", "r²SCAN+rVV10+SOC single point with band energies, 2 runs (15 atoms, 25 k-points): 30 s (with a search for the band edges over many further k-points) and 56 s (bands at 12 k-points) on 16 vCPUs (Intel Xeon).", "Together these used 2.0 vCPU-hours."]}}